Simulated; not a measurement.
{"material": "amorphous C₄₃H₃₂B₂₅ at 2.374 g/cm³", "nominal_atomic_percent": {"B": 25.0, "C": 43.0, "H": 32.0}, "how_its_cells_were_made": "Learned potentials (NEPs) cooled 6 melts of about 130 atoms (starting temperature 3800 to 4000 K) at 140 to 560 K/ps, at the stated density. Of several coolings of each, the amorphous one of lowest energy was annealed by the learned potential PET-MAD. The amorphous ones were 6 from NEP89. VASP, in r²SCAN+rVV10 without spin, then relaxed each glass's atoms at 0 K. Springs hindered gas molecules from forming while it was hot. The density is an input. So fast a quench leaves far more dangling bonds than a real film has, and the composition may really crystallise or unmix.", "cell": "Number 6 of 6. One cell's values scatter about the glass's.", "atoms_in_the_cell": {"B": 33, "C": 56, "H": 41}, "structure": {"method": "A learned potential's quench, last relaxed in r²SCAN+rVV10 by our DFT code.", "cubic_cell_side_angstrom": 9.081, "positions_angstrom": {"B": [[0.07, 1.16, 7.57], [0.75, 1.42, 2.9], [5.99, 1.51, 5.12], [4.53, 5.91, 2.75], [8.99, 7.35, 8.92], [1.07, 7.62, 7.27], [9.06, 3.63, 4.31], [9.06, 9.01, 3.02], [6.34, 6.22, 6.11], [4.47, 0.39, 2.94], [8.66, 5.2, 4.52], [2.34, 3.41, 3.69], [7.34, 0.96, 7.56], [5.43, 1.93, 1.61], [8.93, 5.46, 1.39], [1.67, 5.47, 1.87], [7.05, 6.85, 1.57], [7.6, 4.01, 5.26], [0.22, 3.13, 2.67], [2.51, 3.46, 7.21], [4.49, 7.41, 4.63], [7.26, 3.36, 0.09], [2.34, 0.1, 7.26], [0.22, 7.63, 4.49], [3.3, 6.04, 4.28], [1.25, 2.0, 5.39], [1.74, 9.01, 2.81], [8.87, 6.28, 6.02], [8.09, 1.42, 9.04], [6.03, 5.35, 8.51], [2.11, 6.61, 5.44], [7.99, 2.6, 1.92], [4.42, 2.46, 3.78]], "C": [[3.64, 6.76, 1.76], [0.89, 3.48, 0.18], [2.72, 6.03, 0.84], [7.37, 5.33, 1.67], [1.48, 1.11, 8.3], [1.66, 4.9, 7.32], [6.22, 7.65, 2.63], [1.92, 2.6, 8.52], [0.85, 7.89, 2.1], [6.42, 7.4, 7.12], [4.56, 8.74, 5.57], [3.84, 6.32, 5.66], [3.09, 2.44, 0.28], [6.05, 2.41, 3.91], [3.9, 8.79, 6.97], [7.4, 7.52, 0.23], [7.85, 3.37, 6.71], [4.14, 1.86, 2.41], [1.28, 8.83, 6.22], [6.85, 2.32, 7.06], [5.34, 1.87, 0.07], [4.35, 7.85, 1.01], [8.61, 2.87, 0.35], [1.06, 2.56, 3.94], [0.79, 8.27, 0.74], [2.35, 4.14, 2.39], [4.26, 2.81, 8.78], [5.28, 8.59, 1.94], [6.59, 6.78, 8.3], [6.63, 2.08, 8.55], [8.89, 6.4, 3.64], [0.33, 0.95, 6.05], [1.06, 3.96, 1.62], [6.32, 3.81, 4.4], [1.33, 0.42, 0.51], [6.66, 2.06, 2.53], [4.02, 3.81, 7.8], [5.5, 6.79, 3.61], [7.63, 5.58, 5.7], [0.62, 6.48, 2.42], [0.84, 4.74, 8.46], [6.06, 0.02, 5.46], [2.48, 8.74, 4.07], [4.93, 5.62, 6.35], [1.91, 1.0, 1.71], [6.82, 8.76, 6.74], [3.01, 1.81, 1.53], [4.91, 4.86, 7.54], [1.19, 6.11, 6.52], [3.39, 3.15, 4.76], [6.49, 4.59, 0.66], [3.85, 8.96, 4.29], [1.65, 8.02, 5.01], [5.56, 2.26, 6.36], [0.01, 5.76, 8.95], [2.63, 2.49, 5.91]], "H": [[6.21, 6.16, 4.14], [8.06, 0.63, 0.82], [7.03, 1.04, 2.65], [7.81, 8.56, 6.33], [3.27, 5.24, 0.33], [5.91, 0.12, 1.3], [3.19, 1.65, 6.3], [4.53, 0.35, 7.56], [4.87, 1.71, 6.95], [7.86, 6.69, 3.46], [6.32, 4.44, 3.53], [3.93, 4.0, 5.14], [2.02, 7.77, 8.03], [8.11, 9.01, 2.34], [5.6, 4.14, 1.13], [3.79, 5.14, 3.65], [0.77, 4.61, 4.75], [6.92, 8.3, 3.16], [3.6, 8.51, 0.57], [2.1, 6.14, 4.06], [4.93, 7.44, 0.19], [4.92, 0.88, 8.94], [7.19, 4.93, 2.65], [8.6, 8.72, 4.19], [8.99, 7.92, 7.73], [4.88, 4.8, 2.46], [5.5, 4.25, 4.98], [7.75, 4.2, 7.4], [6.49, 8.47, 4.7], [8.52, 0.84, 5.45], [8.88, 3.05, 6.87], [7.08, 8.54, 0.17], [2.49, 5.38, 7.87], [3.34, 6.88, 6.46], [3.29, 4.15, 1.87], [4.13, 7.85, 7.48], [8.17, 5.49, 8.41], [2.98, 7.33, 2.4], [5.14, 3.22, 6.19], [8.6, 7.53, 5.58], [2.35, 6.73, 0.1]]}}, "density": {"method": "It's an input.", "g_per_cm3": 2.37}, "pressure": {"method": "The static pressure at that density, in r²SCAN+rVV10 by our DFT code.", "known_error": "It was within 1.5 GPa of VASP's in 19 films. It depends on the quench, and isn't a prediction of a deposited film's stress.", "caution": "Some of these results are doubtful; see the notes after them.", "gpa": 23.7, "notes_on_the_results": {"caution": ["At this density the quenched network is strongly compressed, so the values below aren't those of a film that is free of stress."]}}, "thermal_conductivity": {"method": "Calculated by the harmonic theory of Allen and Feldman, in r²SCAN+rVV10 without spin, by our plane-wave PAW DFT code. That relaxed the cell's atoms again at its volume, to 0.003 eV/Å, and found its force constants by perturbation theory, at 500 eV and the k-point (¼, ¼, ¼). They were interpolated to 4×4×4 wavevectors. The long-ranged forces of the Born charges are left out in this cell, where the filled and empty levels at that k-point, which may be a defect's, lie within 0.5 eV, and the levels there are smeared by 0.05 eV. A mode's diffusivity sums its couplings to the others by the heat flux, and we gave that sum's delta function a Gaussian's standard deviation of 2.4 meV, which is four spacings of the lower half of the modes. The modes have Bose–Einstein statistics, and the structure is frozen at every temperature. Anharmonicity, the long free paths of sound waves, any electrons' heat and a film's interfaces are left out.", "known_error": "It failed its check, and can read far too low. For 17 films of silicon nitride, silicon and carbon at room temperature, it gave a median 0.7 of the measured value, and 0.4 to 1.0 for eight in ten. It told them apart no better than one constant does. Hydrogenated silicon came out at a third of the measured value, and a bulk diamond-like carbon at under a tenth. Three carbon films read 0.8 to 1.5 at room temperature, and 0.4 to 0.9 at 100 K.", "cautions": ["Some of these results are doubtful; see the notes after them."], "at_300_k_w_per_m_k": 1.56, "along_x_y_and_z_at_300_k_w_per_m_k": [1.44, 1.63, 1.61], "by_temperature_w_per_m_k": {"100 K": 0.446, "150 K": 0.783, "200 K": 1.09, "250 K": 1.35, "300 K": 1.56, "400 K": 1.88, "500 K": 2.08, "600 K": 2.22}, "notes_on_the_results": {"cautions": ["In this cell, halving or doubling the Gaussian changes the value at 100 K by 25%."]}}, "run_times": ["r²SCAN+rVV10 relaxation, perturbation theory and Allen–Feldman sums in our DFT code (130 atoms): 389 s on 16 vCPUs (AMD EPYC)."]}